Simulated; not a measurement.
{"property": "hyperfine couplings of a paramagnetic defect, as ESR and ENDOR would see them", "host": "silicon", "formula": "Si", "defect": "S on a site of Si next to a vacancy of Si", "symbol": "S_Si–v_Si", "charge": -1, "spin_S": "1/2", "method": "Every coupling is calculated by DFT, and not measured, in the plane-wave PAW program VASP 6.6.1 (a patched build), with the tensors as in Szász, Hornos, Marsman and Gali (Phys. Rev. B 88, 075202). Each is under its method's name: the screened hybrid HSE06; DD-PBE0, an unscreened hybrid with a share of 1/ε∞ = 0.089 of exact exchange (with ε∞ from HSE06 in our DFT code); the meta-GGA r²SCAN; or the GGA PBEsol. With less exact exchange a trapped carrier tends to spread further. The cell has 216 sites, on r²SCAN's lattice from our DFT code, with the Γ point alone, a cutoff of 280 eV and the PAW files S_GW and Si_GW. The starting structure and the spin came from an earlier search over sites, shapes and spins, in r²SCAN and HSE06 in our DFT code. HSE06 relaxed it at that spin, aiming at forces under 0.05 eV/Å. Each method was then made self-consistent at that one structure and spin, from HSE06's orbitals. To show the one k-point's error, which is probably smaller in the hybrids, PBEsol was also run on a 2×2×2 Monkhorst–Pack mesh. It leaves out the frozen core's polarisation at S and Si. The calculation is scalar-relativistic, with no spin–orbit coupling, and so has no g shift and no orbital term. It has no vibrations either. Nuclear spins, moments and abundances are from EasySpin's table, after Stone (IAEA INDC(NDS)-0658 and 0650).", "lab_check": "For nuclei other than transition-metal guests' own, the method passed its check against 73 measured couplings of 45 centres: HSE06's median error in a coupling's size was 7%, with 65 within 30%. DD-PBE0's was 7%, r²SCAN's 10% and PBEsol's 19%. HSE06's median error in 16 measured quadrupole couplings' sizes was 8%, and 58 of 71 centres had the point group of their source's model. Signs weren't checked, and many of the measured values were read from abstracts or from others' tables. Another 8 measured centres have no finished calculation.", "known_error": "In tests in HSE06 on a few centres, the largest coupling of the atom with the most spin changed by up to 7% in a cell twice as large (5 centres, in SiC, AlN, Si₃N₄ and HfO₂), by up to 3% with a higher cutoff and finer grids (9 centres), and by under 1% when relaxed further (10). In the first two of those tests, weaker couplings changed by up to 11% and 6%. All of those were at the Γ point. For five more centres in smaller cells of InGaZnO₄, In₂O₃ and ZnO, three of them at a mean-value point, the higher cutoff and finer grids changed none by over 4%. In narrower gaps the spin reaches further, and the errors are larger: for Se⁺ in Si, in PBEsol, 512 sites on a mesh changed the nearest Si's coupling by about 20%, and a weaker one by over a factor of two. Each PAW file was tested on a few small radicals or free ions, against all-electron X2C in PySCF in the same functional, with the coupling's operator by our own code. Each isotope below has VASP's error in a for the worst test with s-like spin, and for the worst with pure p or d spin, whose a comes from polarisation alone, where there was such a test. Those errors are percentages of the all-electron HSE06 value, and a positive one lies on the side away from zero. With p or d spin, much of r²SCAN's and PBEsol's difference from HSE06 in a is this error in the core's treatment, so b and the atoms' spins compare the functionals more fairly. The field gradients weren't tested in that way. Quadrupole couplings of B, Zn, Ga, Ge and In may be somewhat off. Searching 61 defects again, with three times the random moves, found a lower state at 7 of their 183 stable charges (4%).", "definitions": "Couplings are for H = S·A·I, with the state's whole spin S, and include the sign of the isotope's magnetic moment. The isotropic part a is the contact term. The axial part b is half of the dipolar principal value of largest size, so an axial tensor has a + 2b along its axis and a − b across it. At g = 2, 28.0 MHz splits a line by 1 mT. Vzz is the electric field gradient's principal value of largest size, and η is |Vxx − Vyy|/|Vzz|. In the methods other than HSE06, b and Vzz are from the principal values whose axes lie nearest to HSE06's. An atom's spin is the net spin, in electrons, of all the space that is nearer to it than to any other atom, so a vacancy's is shared among its neighbours. The parts by angular momentum are those within its PAW sphere, which misses much of a diffuse orbital and can take in some of a neighbour's. Places are in Å from the defect's middle. They and the axes are in the Cartesian frame of the primitive cell below. A small v is a vacancy.", "notes": ["In PBEsol a level is partly filled, or a filled one lies above an empty one, so there the state isn't a gapped ground state at this spin.", "In PBEsol the largest coupling of the atom with the most spin differs between the one k-point and the mesh by 48% of the larger, so the other methods' values may be rough too."], "structure_in_HSE06": {"in_words": "One S lies on a 4-fold site of Si, with 3 Si at 2.31 Å. A 4-fold site of Si is empty, 2.51 Å from the S.", "atoms_as_element_x_y_z_spin": ["S -0.72 0.72 -0.72 0.01", "Si 2.01 0.34 1.83 0.24", "Si 2.01 -1.83 -0.34 0.24", "Si -0.45 -1.93 1.93 0.02", "Si 0.68 2.02 -2.02 0.00", "Si -2.03 -0.68 -2.01 0.00", "Si -2.03 2.01 0.68 0.00"]}, "spin_on_all_atoms_by_element": {"HSE06": {"S": 0.01, "Si": 0.99}, "DD-PBE0": {"S": 0.01, "Si": 0.99}, "r²SCAN": {"S": 0.01, "Si": 0.99}, "PBEsol": {"S": 0.02, "Si": 0.98}, "PBEsol on the mesh": {"S": 0.01, "Si": 0.99}}, "isotopes": {"³³S": {"I": "3/2", "γ/2π_MHz/T": 3.272, "Q_barn": -0.0678, "natural_abundance_percent": 0.76, "tests_on_radicals": {"with s-like spin": {"all_electron_a_in_HSE06_MHz": 230, "VASP's_error_percent": {"HSE06": 1, "r²SCAN": -3, "PBEsol": 3}}, "with pure p spin": {"all_electron_a_in_HSE06_MHz": 34.3, "VASP's_error_percent": {"HSE06": -1, "r²SCAN": -18, "PBEsol": 18}}, "VASP's_error_in_b_in_HSE06_percent": 0}}, "²⁹Si": {"I": "1/2", "γ/2π_MHz/T": -8.465, "natural_abundance_percent": 4.6832, "tests_on_radicals": {"with s-like spin": {"all_electron_a_in_HSE06_MHz": -416, "VASP's_error_percent": {"HSE06": 1, "r²SCAN": -5, "PBEsol": 2}}, "with pure p spin": {"all_electron_a_in_HSE06_MHz": -145, "VASP's_error_percent": {"HSE06": 3, "r²SCAN": -15, "PBEsol": 8}}, "VASP's_error_in_b_in_HSE06_percent": -1}}}, "about_the_shells": "No symmetry was imposed on the runs. The approximate point group has those of the crystal's operations that keep the nearby atoms within 0.07 Å (0.2 Å in a flexible network, if its bonds match), and the main spins and their couplings within 15%, in HSE06 or on a mesh if one was run. Spins and tensors are averaged over it, since the supercell and its k-point often have less symmetry than the defect. Where they split like nuclei by more than that, the group found is too low. A shell is the nuclei of one element that lie about as far from the defect's middle and whose principal values match within about 5% of the largest, by symmetry or by chance. Its values are their mean, and its place, neighbours and axis are those of one of them. Only the defect's own atoms, those with the most spin and the most strongly coupled are given, and none that lies nearly as close to the defect's image in the next cell. The values are for one frozen structure, whose spin can be gathered on fewer atoms than ESR finds. A real centre that hops or tunnels between like distortions shows their average, and one on another of the host's sites may differ.", "approximate_point_group": "Cs", "shells": [{"nucleus": "³³S", "count": 1, "role": "the defect's own", "caution": "Some of these results are doubtful; see the notes after them.", "place_Å": "-0.72 0.72 -0.72", "from_the_nearest_atom_with_the_most_spin_Å": 3.76, "neighbours": "3 Si at 2.31 Å", "spin_on_each_atom": {"HSE06": 0.008, "DD-PBE0": 0.007, "r²SCAN": 0.006, "PBEsol": 0.018, "PBEsol on the mesh": 0.008}, "spin_in_its_sphere_in_HSE06": {"p": 0.001, "d": 0.001}, "isotropic_a_MHz": {"HSE06": -1.13, "DD-PBE0": -2.66, "r²SCAN": -7.47, "PBEsol": 38.7, "PBEsol on the mesh": -1.07}, "axial_b_MHz": {"HSE06": 0.22, "DD-PBE0": 0.32, "r²SCAN": 0.33, "PBEsol": -0.15, "PBEsol on the mesh": 0.14}, "principal_values_in_HSE06_MHz": [-1.5, -1.2, -0.69], "axis_of_b_in_HSE06": "0.00 0.71 0.71", "quadrupole_coupling_eQVzz/h_MHz": {"HSE06": 23.8, "DD-PBE0": 23.3, "r²SCAN": 23.2, "PBEsol": 22.5, "PBEsol on the mesh": 22.4}, "η_in_HSE06": 0.01, "notes_on_the_results": {"caution": ["Between the one k-point and the mesh, PBEsol differs by over a third in this shell's largest hyperfine coupling, so every method is rough there."]}}, {"nucleus": "²⁹Si", "count": 2, "role": "the one with the most spin in HSE06", "caution": "Some of these results are doubtful; see the notes after them.", "place_Å": "2.01 -1.83 -0.34", "neighbours": "3 Si at 2.36 to 2.43 Å", "spin_on_each_atom": {"HSE06": 0.242, "DD-PBE0": 0.22, "r²SCAN": 0.239, "PBEsol": 0.097, "PBEsol on the mesh": 0.193}, "spin_in_its_sphere_in_HSE06": {"s": 0.057, "p": 0.065}, "isotropic_a_MHz": {"HSE06": -517, "DD-PBE0": -465, "r²SCAN": -505, "PBEsol": -201, "PBEsol on the mesh": -388}, "axial_b_MHz": {"HSE06": -20.0, "DD-PBE0": -17.7, "r²SCAN": -19.5, "PBEsol on the mesh": -15.1}, "principal_values_in_HSE06_MHz": [-557, -500, -494], "axis_of_b_in_HSE06": "0.66 -0.54 -0.52", "notes_on_the_results": {"caution": ["Between the one k-point and the mesh, PBEsol differs by over a third in this shell's largest hyperfine coupling, so every method is rough there."]}}, {"nucleus": "²⁹Si", "count": 2, "caution": "Some of these results are doubtful; see the notes after them.", "place_Å": "0.79 -3.31 -1.83", "from_the_nearest_atom_with_the_most_spin_Å": 2.43, "neighbours": "4 Si at 2.37 to 2.43 Å", "spin_on_each_atom": {"HSE06": 0.067, "DD-PBE0": 0.064, "r²SCAN": 0.063, "PBEsol": 0.03, "PBEsol on the mesh": 0.058}, "spin_in_its_sphere_in_HSE06": {"s": 0.007, "p": 0.017, "d": 0.003}, "isotropic_a_MHz": {"HSE06": -61.5, "DD-PBE0": -52.7, "r²SCAN": -56.4, "PBEsol": -18.0, "PBEsol on the mesh": -58.4}, "axial_b_MHz": {"HSE06": -6.04, "DD-PBE0": -5.72, "r²SCAN": -5.87, "PBEsol": -2.56, "PBEsol on the mesh": -4.67}, "principal_values_in_HSE06_MHz": [-73.6, -56.8, -54.2], "axis_of_b_in_HSE06": "0.65 0.54 0.53", "notes_on_the_results": {"caution": ["Between the one k-point and the mesh, PBEsol differs by over a third in this shell's largest hyperfine coupling, so every method is rough there."]}}, {"nucleus": "²⁹Si", "count": 2, "caution": "Some of these results are doubtful; see the notes after them.", "place_Å": "2.06 -4.74 -3.29", "from_the_nearest_atom_with_the_most_spin_Å": 4.14, "neighbours": "4 Si at 2.36 to 2.40 Å", "spin_on_each_atom": {"HSE06": 0.035, "DD-PBE0": 0.033, "r²SCAN": 0.034, "PBEsol": 0.015, "PBEsol on the mesh": 0.034}, "spin_in_its_sphere_in_HSE06": {"s": 0.004, "p": 0.011, "d": 0.001}, "isotropic_a_MHz": {"HSE06": -32.3, "DD-PBE0": -26.6, "r²SCAN": -31.9, "PBEsol": -11.7, "PBEsol on the mesh": -31.3}, "axial_b_MHz": {"HSE06": -3.94, "DD-PBE0": -3.64, "r²SCAN": -3.82, "PBEsol": -1.48, "PBEsol on the mesh": -3.3}, "principal_values_in_HSE06_MHz": [-40.2, -28.9, -27.8], "axis_of_b_in_HSE06": "0.62 -0.56 -0.55", "notes_on_the_results": {"caution": ["Between the one k-point and the mesh, PBEsol differs by over a third in this shell's largest hyperfine coupling, so every method is rough there."]}}, {"nucleus": "²⁹Si", "count": 2, "caution": "Some of these results are doubtful; see the notes after them.", "place_Å": "4.78 -4.78 -0.61", "from_the_nearest_atom_with_the_most_spin_Å": 4.06, "neighbours": "4 Si at 2.36 to 2.37 Å", "spin_on_each_atom": {"HSE06": 0.018, "DD-PBE0": 0.019, "r²SCAN": 0.018, "PBEsol": 0.01, "PBEsol on the mesh": 0.018}, "spin_in_its_sphere_in_HSE06": {"s": 0.002, "p": 0.006, "d": 0.001}, "isotropic_a_MHz": {"HSE06": -16.8, "DD-PBE0": -15.6, "r²SCAN": -16.1, "PBEsol": -10.2, "PBEsol on the mesh": -15.8}, "axial_b_MHz": {"HSE06": -2.16, "DD-PBE0": -2.19, "r²SCAN": -2.2, "PBEsol": -1.05, "PBEsol on the mesh": -2.08}, "principal_values_in_HSE06_MHz": [-21.1, -14.8, -14.4], "axis_of_b_in_HSE06": "-0.50 0.53 0.69", "notes_on_the_results": {"caution": ["Between the one k-point and the mesh, PBEsol differs by over a third in this shell's largest hyperfine coupling, so every method is rough there."]}}, {"nucleus": "²⁹Si", "count": 2, "place_Å": "4.79 -2.07 -3.34", "from_the_nearest_atom_with_the_most_spin_Å": 4.09, "neighbours": "4 Si at 2.36 Å", "spin_on_each_atom": {"HSE06": 0.016, "DD-PBE0": 0.016, "r²SCAN": 0.017, "PBEsol": 0.01, "PBEsol on the mesh": 0.016}, "spin_in_its_sphere_in_HSE06": {"s": 0.002, "p": 0.005, "d": 0.001}, "isotropic_a_MHz": {"HSE06": -16.4, "DD-PBE0": -16.7, "r²SCAN": -19.2, "PBEsol": -11.3, "PBEsol on the mesh": -13.5}, "axial_b_MHz": {"HSE06": -1.94, "DD-PBE0": -1.9, "r²SCAN": -2.02, "PBEsol": -0.92, "PBEsol on the mesh": -1.88}, "principal_values_in_HSE06_MHz": [-20.3, -14.6, -14.3], "axis_of_b_in_HSE06": "-0.52 0.66 0.54"}, {"nucleus": "²⁹Si", "count": 2, "caution": "Some of these results are doubtful; see the notes after them.", "place_Å": "0.73 -6.13 -4.68", "from_the_nearest_atom_with_the_most_spin_Å": 6.24, "neighbours": "4 Si at 2.36 to 2.38 Å", "spin_on_each_atom": {"HSE06": 0.016, "DD-PBE0": 0.016, "r²SCAN": 0.016, "PBEsol": 0.009, "PBEsol on the mesh": 0.018}, "spin_in_its_sphere_in_HSE06": {"s": 0.002, "p": 0.006, "d": 0.001}, "isotropic_a_MHz": {"HSE06": -14.5, "DD-PBE0": -14.5, "r²SCAN": -16.7, "PBEsol": -7.05, "PBEsol on the mesh": -18.9}, "axial_b_MHz": {"HSE06": -1.92, "DD-PBE0": -1.88, "r²SCAN": -1.92, "PBEsol": -0.83, "PBEsol on the mesh": -1.51}, "principal_values_in_HSE06_MHz": [-18.3, -12.7, -12.4], "axis_of_b_in_HSE06": "0.47 0.62 0.63", "notes_on_the_results": {"caution": ["Between the one k-point and the mesh, PBEsol differs by over a third in this shell's largest hyperfine coupling, so every method is rough there."]}}], "agreement_between_methods": {"about": "Each is against HSE06. The overlap is 1 − Σ|s − s′|/Σ(|s| + |s′|) over all atoms, and is 1 where their spins are the same. The counts and the mean are over the shells above that have a principal value of 5 MHz or more in HSE06, and the mean is of the changes' sizes, in the principal value whose axis lies nearest to that of HSE06's largest.", "DD-PBE0": {"overlap_of_the_atoms'_spins": 0.94, "shells_with_the_same_sign_of_a": "6 of 6", "same_strongest_shell": true, "mean_change_in_the_largest_principal_value_percent": 8}, "r²SCAN": {"overlap_of_the_atoms'_spins": 0.94, "shells_with_the_same_sign_of_a": "6 of 6", "same_strongest_shell": true, "mean_change_in_the_largest_principal_value_percent": 7}, "PBEsol": {"overlap_of_the_atoms'_spins": 0.54, "shells_with_the_same_sign_of_a": "6 of 6", "same_strongest_shell": true, "mean_change_in_the_largest_principal_value_percent": 54}}, "host_crystal": {"space_group": "Fd-3m", "primitive_cell_Å": ["0.0000 2.7221 -2.7221", "-2.7221 -2.7221 0.0000", "0.0000 2.7221 2.7221"], "supercell_matrix": [[-3, -6, -3], [-3, 0, 3], [-3, 0, -3]], "nearest_image_Å": 16.3}, "run_times": ["a rough start in PBEsol or PBEsol+U, an HSE06 relaxation, and the couplings in HSE06 and then in the three other methods, and in PBEsol on a mesh, in VASP (215 atoms): 4,860 s on 32 vCPUs (Intel Xeon)."]}